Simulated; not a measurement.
{"material": "amorphous Zn₈₀In₂₀ oxide", "nominal_atomic_percent": {"In": 9.52, "O": 52.38, "Zn": 38.1}, "how_its_cells_were_made": "The learned potential PET-MAD-S 1.6 cooled 6 melts of about 104 atoms (starting temperature 2700 to 3200 K) at 60 to 200 K/ps, with its pressure corrected to DFT's, to 45% of their starting temperature, and then to 300 K in a few ps. VASP, in r²SCAN+rVV10 without spin, then relaxed each glass's atoms and volume at 0 K. Springs kept the hot anions from pairing. So fast a quench leaves more disorder than a real glass has, and the composition may really crystallise or unmix.", "cells": 6, "density": {"method": "The volume that VASP's r²SCAN+rVV10 gave after the learned potential's quench.", "known_error": "It was 4% from the measured density (root mean square) in 45 oxide glasses and dense films.", "g_per_cm3": 5.92}, "thermal_conductivity": {"method": "Calculated by the harmonic theory of Allen and Feldman, in r²SCAN+rVV10 without spin, by our plane-wave PAW DFT code. That relaxed each cell's atoms again at its volume, to 0.003 eV/Å, and found its force constants by perturbation theory, at 500 eV and Γ. They were interpolated to 4×4×4 wavevectors, with the long-ranged forces of the Born charges. A mode's diffusivity sums its couplings to the others by the heat flux, and we gave that sum's delta function a Gaussian's standard deviation of 0.86 to 0.88 meV, which is four spacings of the lower half of the modes. The modes have Bose–Einstein statistics, and the structure is frozen at every temperature. Anharmonicity, the long free paths of sound waves, any electrons' heat and a film's interfaces are left out.", "known_error": "It usually reads low, and it failed its check on films. For about 55 bulk oxide glasses at room temperature, it gave a median 0.8 of the measured value, and 0.65 to 1.1 for eight in ten. About a quarter of those were measured as diffusivities, which we multiplied by our own heat capacities. For 19 oxide and nitride films the median was 0.8 too, but that range was 0.5 to 1.6, and it predicted the changes between one laboratory's films no better than assuming none. In–Zn and In–Ga–Zn oxides read 0.45 to 0.75, and no oxide of Hf or Zr could be checked. Other temperatures are nearly unchecked, and the cold values can be much lower still, as Si₃N₄'s was at 100 K.", "numerical_tests": "In tests on three to fourteen oxide cells each, other k-points, a higher cutoff or HSE06 moved the value at 300 K by under 2%. Twice the atoms moved Al₂O₃'s by 2%, and SiO₂'s by −1 ± 8%. VASP's force constants, with our own sum, agreed within 3% in two cells.", "cautions": ["Some of these results are doubtful; see the notes after them."], "at_300_k_w_per_m_k": 0.789, "its_standard_error_over_the_cells": 0.01, "by_cell_at_300_k_w_per_m_k": {"1": 0.793, "2": 0.839, "3": 0.802, "4": 0.762, "5": 0.751, "6": 0.79}, "thermal_diffusivity_at_300_k_mm2_per_s": 0.293, "by_temperature_w_per_m_k": {"100 K": 0.482, "150 K": 0.61, "200 K": 0.695, "250 K": 0.751, "300 K": 0.789, "400 K": 0.835, "500 K": 0.859, "600 K": 0.873}, "notes_on_the_results": {"cautions": ["In cell 2, some interpolated modes away from Γ are imaginary, and are left out.", "In cell 2, halving or doubling the Gaussian changes the value at 100 K by 11%."]}}, "minimum_thermal_conductivity": {"method": "Cahill and Pohl's formula, for comparison, with the speeds of sound from Voigt's averages of VASP's r²SCAN+rVV10 elastic constants. For those a learned potential proposed how the ions follow a strain.", "known_error": "For about 75 oxides and nitrides, the value at 300 K was a median 1.0 times the measured one, and 0.7 to 1.6 for eight in ten. Such cells' Young's moduli average about a fifth under the measured ones, so the speeds are probably a tenth low.", "longitudinal_and_transverse_speeds_km_per_s": [5.09, 2.43], "at_300_k_w_per_m_k": 0.92, "at_high_temperature_w_per_m_k": 1.0}, "thermodynamics": {"method": "Our harmonic sums over the same r²SCAN+rVV10 modes of our DFT code, at constant volume.", "known_error": "They weren't checked against measurements. They leave out anharmonicity, expansion, the glass transition and the configurational entropy.", "heat_capacity_j_per_g_k": {"100 K": 0.219, "150 K": 0.309, "200 K": 0.375, "250 K": 0.423, "300 K": 0.456, "400 K": 0.496, "500 K": 0.518, "600 K": 0.531}, "vibrational_entropy_at_300_k_j_per_k_and_mole_of_atoms": 23.6, "zero_point_energy_mev_per_atom": 57.3}, "vibrations": {"method": "Our sums over the same harmonic r²SCAN+rVV10 modes and Allen–Feldman diffusivities of our DFT code, with the cells pooled. A participation ratio is 1 where all atoms share a mode's energy equally.", "known_error": "They weren't checked against measurements. In four cells of various glasses, VASP's wavenumbers agreed within about 5 cm⁻¹ (root mean square). So small a cell describes the lowest band poorly, and overstates a localised mode's participation ratio.", "columns": ["per cent of the modes", "their mean diffusivity in mm²/s", "per cent of the conductivity at 300 K", "their mean participation ratio at Γ", "per cent of the infrared intensity at Γ, by the Born charges of every cell"], "by_wavenumber_per_cm": {"0 to 50": [2.0, 0.871, 7.5, 0.18, 0.3], "50 to 100": [11.7, 0.414, 20.2, 0.32, 1.2], "100 to 150": [14.7, 0.38, 22.9, 0.35, 2.0], "150 to 200": [9.4, 0.37, 13.8, 0.37, 2.6], "200 to 250": [8.7, 0.263, 8.8, 0.38, 4.6], "250 to 300": [6.4, 0.142, 3.3, 0.28, 7.6], "300 to 350": [5.8, 0.14, 2.8, 0.19, 14.8], "350 to 400": [6.3, 0.186, 3.8, 0.22, 22.7], "400 to 450": [6.9, 0.211, 4.4, 0.24, 15.8], "450 to 500": [7.1, 0.22, 4.4, 0.25, 13.8], "500 to 550": [7.2, 0.217, 4.0, 0.24, 6.5], "550 to 600": [6.9, 0.174, 2.8, 0.2, 4.2], "600 to 650": [4.8, 0.106, 1.1, 0.13, 2.6], "650 to 700": [1.9, 0.04, 0.1, 0.06, 1.0], "700 to 750": [0.2, 0.009, 0.0, 0.02, 0.2]}}, "dielectric_response": {"method": "Perturbation theory in r²SCAN+rVV10 by our DFT code, on a shifted 2×2×2 mesh, with the ions' part from the harmonic modes at Γ. One soft mode can dominate that part in a cell, so these are medians over every cell.", "known_error": "These weren't themselves checked against measurements. In 356 oxide cells both constants were a median 2% above those of a method in VASP, whose static constant erred by about 25% against measured oxides. That one was 1.6 to 1.8 times too high for five of nine films with much La or Zr, and only 0.4 to 0.6 of the four highest measured constants, those of Nb₂O₅, SrTa₂O₆, LaLuO₃ and a bismuth borate.", "electronic_dielectric_constant": 4.47, "static_dielectric_constant": 13.6, "mean_born_charges_e": {"In": 3.15, "O": -2.1, "Zn": 2.09}}, "notes_on_the_results": {"remarks": ["1 of the 6 melts showed Bragg peaks at first, and ended amorphous only when cooled again, faster."]}, "run_times": ["r²SCAN+rVV10 relaxation, perturbation theory with a field and Allen–Feldman sums in our DFT code, 6 runs (103 to 105 atoms): 624 to 1,016 s each on 16 vCPUs (AMD EPYC)."]}